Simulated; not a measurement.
{"fragment": "Co(PF3)4", "formula": "CoP4F12", "covered_by": "Si*, 20 in the cell, or 12.8 a nm²", "face": "CoSi(100)", "about": "Part of a network of reactions for the thermal atomic layer deposition of CoSi on itself. The slab was cut from the crystal at rev-vdW-DF2's lattice (a = 4.419 Å), and is 7.5 Å thick, with its lowest 50% of atoms held and Co and Si outermost. In rev-vdW-DF2 it had the lowest surface energy, by only 1 to 3%, of 29 endings of 6 low-index faces that aren't polar, each in its smallest cell, at chemical potentials midway between those of the film's equilibria with its two neighbouring solids. In rev-vdW-DF2's tests of this slab with Cl, CO and an adatom, a finer k-mesh than the energies' moved an energy of adsorption by up to 0.008 eV (0.5%), a wider cell (where the site was the same) by 0.005 eV (0.3%), and more held layers by 0.01 eV (0.7%), where the percentages are of those energies' mean size. The clean slab has no moment in rev-vdW-DF2, but r²SCAN+rVV10 has a magnetic state that is 20 meV an atom lower, which isn't used.", "method": "Plane-wave PAW DFT in our DFT code. rev-vdW-DF2 made the structures and vibrations, from starts that learned potentials proposed, and r²SCAN+rVV10, optB88-vdW and RPBE are single points on those structures. optB88-vdW is close kin to rev-vdW-DF2, so their agreement shows little. RPBE has no dispersion, so it binds large fragments too weakly, to the slab and to each other. A star marks what is adsorbed. Energies are electronic, with no zero-point energy unless they say so. PET-MAD ran with D3 dispersion. The slab is Co64Si64, with its lowest 64 atoms held, in a cell of 1.56 nm² by 30 Å, with a dipole correction. Its k-mesh is 2×2 shifted for structures and 2×2 shifted for energies, which are extrapolated from a Gaussian smearing of 0.2 eV. Each energy had a search for lower electronic states. rev-vdW-DF2's also tested for a magnet, and the other methods have spin only where it found one. In a bond or a structure the slab's atoms are marked (s) and the layer's (l), and z is from the slab's highest atom under the layer alone. Atoms count as bonded within 1.22 times the sum of their covalent radii plus 0.1 Å, and hollows of different stacking aren't told apart. Wavenumbers are with the slab held still, so by the reduced mass the stretch of a bond to one of its atoms is too low, by up to about half where that atom is much the lighter. The layer is held still too, so the stretch of a heavy atom's bond to one of its light atoms can be several times too low. The layer serves as the surface. Its atoms stay near their places in the lowest arrangement found in which all touch the slab, and none of the slab's moves by over about 1.8 Å. Each energy is taken against that layer alone. Whatever the equation names is added to the whole layer. Whether such a layer would form, or last at a process's temperature, isn't tested here.", "the_layer_alone_in_rev-vdW-DF2": {"copies_by_their_bonds": {"Si to 1 Co and 1 Si": 10, "Si to 2 Co and 2 Si": 4, "Si to 1 Co and 2 Si": 2, "Si to 2 Co and 3 Si": 2, "Si to 1 Si": 2}, "contacts_of_bonding_length_between_copies": {"Si–Si": 28}}, "known_errors": ["Against 9 binding energies of H, O and small molecules on Ru, Rh and Ir, derived from measurements, the mean absolute error was 0.33 eV (29% of the mean size) in rev-vdW-DF2, 0.49 (43%) in r²SCAN+rVV10, 0.33 (29%) in optB88-vdW and 0.29 (25%) in RPBE. In rev-vdW-DF2, all of them were too strong. RPBE's error is mostly that of NH₃ and two alkanes, which it binds too weakly or not at all. In rev-vdW-DF2, 7 differences between them of over 0.2 eV (0.61 on average) were 25% off, and 100% had the right sign. So rev-vdW-DF2 missed our pass mark (0.2 eV and 25%, with differences under 50% off and 85% right in sign). Trends between faces are barely tested. No measured case had a halogen, a precursor or a large ligand, or was on Mo or a compound.", "In all 26 whole reactions that were checked against tabulated enthalpies (of metal halides, carbonyls and RuO₄), all four methods put the way from the gaseous precursor to the film too far uphill, by a mean 1.6 to 1.9 eV a molecule (47% to 57% of the mean size). Their spread doesn't show this error, and how it's shared among the steps is unknown.", "That check is of clean faces. Among spectators only two values were checked, water's binding among O on Ru and CO's barrier to burning among O on Rh (with 0.44 of a layer, against the measured 0.5), and the mean absolute error was 0.18 eV (20% of the mean size) in rev-vdW-DF2, 0.33 (37%) in r²SCAN+rVV10, 0.18 (21%) in optB88-vdW and 0.27 (30%) in RPBE. These are too few for a pass.", "A lower arrangement may exist. A fragment that is no step's reactant has seldom had such a start.", "Of 161 random states and tops on covered faces, a search twice as long from another seed found one lower by over 0.1 eV for 29 (18%), by 1.12 eV at most, and only a higher one for 25. It found one for 1 of the 2 that had none.", "In 14 random cases with no spin in the narrower cells, VASP's r²SCAN+rVV10 gave the saddles' heights over their two ends within 0.008 eV of this program's on average (1.0% of their mean size), and 0.04 eV at worst."], "search": "The learned potential PET-MAD relaxed 112 starts, and then 96 changes to the lowest. Another learned potential relaxed the lowest again, with more starts. DFT relaxed 3 of the proposed structures.", "reaction": "Co(solid) + 12 HF(g) + 4 PH3(g) → Co(PF3)4* + 12 H2(g)", "its_energy_eV": {"covered": {"rev-vdW-DF2": -8.78, "r²SCAN+rVV10": -9.57, "optB88-vdW": -9.54, "RPBE": -5.44, "range": "4.13 eV, 50% of their mean size (0.79 eV without RPBE)", "signs": "agree"}}, "in_rev-vdW-DF2": {"bonded": "Co to 1 Si", "bonds_to_the_slab_Å": {"Co1–Si(l)": [2.51]}, "own_bonds_Å": {"Co1–P3": 2.08, "F2–P3": 1.59, "P3–F4": 1.58, "P3–F5": 1.58, "Co1–P7": 2.1, "F6–P7": 1.57, "P7–F8": 1.57, "P7–F9": 1.57, "Co1–P11": 2.08, "F10–P11": 1.58, "P11–F12": 1.58, "P11–F13": 1.59, "Co1–P15": 2.09, "F14–P15": 1.58, "P15–F16": 1.59, "P15–F17": 1.58}, "bader_charge_e": -0.29, "bader_charges_e": {"Co1": -0.08, "F2": -0.79, "P3": 2.31, "F4": -0.81, "F5": -0.81, "F6": -0.78, "P7": 2.43, "F8": -0.78, "F9": -0.79, "F10": -0.82, "P11": 2.32, "F12": -0.8, "F13": -0.79, "F14": -0.8, "P15": 2.31, "F16": -0.79, "F17": -0.81}, "work_function_eV": {"the_layer_alone": 4.61, "with_it": 4.64}, "wavenumbers_cm-1": "24 24 27 37 45 49 52 58 67 71 75 77 100 102 107 173 183 186 203 210 213 218 221 223 320 337 339 346 350 354 360 364 384 390 392 489 489 492 502 783 785 795 797 798 802 813 816 825 856 861 873", "structure_Å": "Co1 0.00 0.00 5.47; F2 -2.81 0.22 6.85; P3 -2.08 0.03 5.45; F4 -2.91 1.13 4.67; F5 -2.90 -1.24 4.99; F6 -0.46 1.31 8.32; P7 0.09 0.05 7.56; F8 -0.64 -1.06 8.39; F9 1.50 -0.04 8.25; F10 0.73 -2.96 4.33; P11 1.04 -1.80 5.36; F12 2.61 -1.77 5.18; F13 1.02 -2.72 6.66; F14 2.63 1.61 4.65; P15 1.16 1.72 5.25; F16 1.57 2.50 6.57; F17 0.69 2.99 4.43; Si(l) -0.16 -0.01 2.96"}, "notes": ["So that value says nothing of the layer's effect, and isn't given."], "run_times": ["a search for a fragment's layers with the learned potential PET-MAD (160 atoms): 7,965 s on 16 vCPUs (AMD EPYC).", "anneals by molecular dynamics, and relaxations with a learned potential, and not DFT (148 atoms): 40 s on one shared H100.", "relaxations with a learned potential, and not DFT, 2 runs (148 to 165 atoms): 2 to 63 s each on one shared H100.", "rev-vdW-DF2 relaxation of a slab in our DFT code, 6 runs (148 to 165 atoms): 66 to 1,491 s each on 16 vCPUs (AMD EPYC, Intel Xeon).", "rev-vdW-DF2 single point on a slab in our DFT code, with a search for lower electronic states, 4 runs (148 to 165 atoms): 72 to 1,760 s each on 16 vCPUs (AMD EPYC, Intel Xeon).", "a search for a fragment's poses with the learned potential PET-MAD (165 atoms): 2,005 s on 16 vCPUs (AMD EPYC).", "r²SCAN+rVV10 single point on a slab in our DFT code, with a search for lower electronic states, 2 runs (148 to 165 atoms): 501 to 1,152 s each on 16 vCPUs (Intel Xeon).", "optB88-vdW single point on a slab in our DFT code, with a search for lower electronic states, 2 runs (148 to 165 atoms): 110 to 221 s each on 16 vCPUs (AMD EPYC, Intel Xeon).", "RPBE single point on a slab in our DFT code, with a search for lower electronic states, 2 runs (148 to 165 atoms): 85 to 231 s each on 16 vCPUs (Intel Xeon).", "rev-vdW-DF2 force constants of an adsorbate by finite differences in our DFT code, 3 runs (165 atoms): 1,237 to 3,052 s each on 16 vCPUs (AMD EPYC)."]}